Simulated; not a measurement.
{"formula": "ZnInON", "space_group": "Pca2_1", "property": "electric field gradients and quadrupole couplings", "method": {"name": "r²SCAN", "program": "dft", "known_error": "In our tests on 74 crystals, 83 quadrupole couplings of various elements lay typically 10% from the measured ones, and within 25% four times in five, though small ones can be far off."}, "notes": ["The gradients are for atoms at rest. Vzz is the tensor's principal value of largest size. A coupling is the size of eQVzz/h, for the isotope's tabulated quadrupole moment Q (Stone, IAEA, INDC(NDS)-0833, 2021).", "Spin–orbit coupling is left out, which can move the gradients at and beside In. In our tests it moved some heavy elements' by next to nothing, and Bi's in Bi₂Se₃ by over half.", "The remaining notes are on the crystal's structure and ground state.", "The gap of an oxide of Zn, Cd, In or tetravalent Sn in r²SCAN is often half the real one."], "structure": {"cell": {"a": 5.875, "b": 6.817, "c": 5.464}, "sites": [["Zn", "4a", 0.0842, 0.1222, 0], ["In", "4a", 0.0801, 0.6324, 0.0019], ["O", "4a", 0.0925, 0.1096, 0.6263], ["N", "4a", 0.0721, 0.6387, 0.6116]], "relaxed_in": "r²SCAN", "starting_structure": "a calculated one from the Open Quantum Materials Database"}, "values": {"sites": {"Zn": {"Vzz_1e21_V_per_m2": -4.24, "asymmetry": 0.23, "isotope": "67Zn", "quadrupole_coupling_size_MHz": 12.5, "highest_NQR_line_MHz": 3.72}, "In": {"Vzz_1e21_V_per_m2": 8.74, "asymmetry": 0.18, "Vzz_axis": "towards a neighbouring O", "isotope": "115In", "quadrupole_coupling_size_MHz": 163, "highest_NQR_line_MHz": 27.1}, "O": {"Vzz_1e21_V_per_m2": 0.99, "asymmetry": 0.18, "isotope": "17O", "quadrupole_coupling_size_MHz": 0.61, "highest_NQR_line_MHz": 0.182}, "N": {"Vzz_1e21_V_per_m2": -0.81, "asymmetry": 0.46, "isotope": "14N", "quadrupole_coupling_size_MHz": 0.4, "highest_NQR_line_MHz": 0.346}}}, "ground_state": {"method": "r²SCAN", "program": "dft", "energy_above_hull_meV_per_atom": 33, "magnetic_order": "none"}, "notes_on_the_results": {"notes": ["By Löwdin's projections, In's p orbital along the axis of Vzz holds 0.41 electrons, and the two across it 0.47 each on average. These counts move charge from anions to cations, so they compare only between sites with like neighbours, and to about 0.03 electron. In our tests an imbalance of under 0.2 electron followed the gradient poorly."]}, "run_times": {"this_property": ["r²SCAN single point with electric field gradients (16 atoms, 200 k-points): 28 s on 4 vCPUs (AMD EPYC).", "r²SCAN single point (16 atoms, 200 k-points): 38 s on 4 vCPUs (AMD EPYC).", "Together these used 4.4 vCPU-minutes."]}}